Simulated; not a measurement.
{"formula": "Cu3NbSe4", "space_group": "P-43m", "property": "relaxed structure and ground state", "method": {"name": "rVV10", "program": "VASP 6.6.1", "in_general": "The crystal is relaxed with density functional theory in VASP, a plane-wave PAW code, using rVV10, a nonlocal van der Waals functional, with spin. DFT starts from a learned potential's guess (PET-MAD or PET-OMat) where that lies near the starting structure, and from the starting structure too where the guess goes far. A few collinear magnetic orders are tried wherever a moment survives, and the relaxation keeps the starting symmetry unless such an order lowers it. All this is at 0 K, for perfectly ordered crystals, without zero-point energy, spin–orbit coupling or a Hubbard U. VASP gives the energies, forces and stresses, and our own optimiser moves the atoms and the cell, with the stress corrected for the finite cutoff."}, "values": {"volume_Å3_per_atom": 23.19, "density_g_per_cm3": 5.36, "formation_energy_eV_per_atom": -0.454, "band_gap_eV": 1.27, "least_direct_gap_eV": 1.68, "magnetic_order": "none"}, "structure": {"cell": {"a": 5.704}, "sites": [["Cu", "3c", 0, 0.5, 0.5], ["Nb", "1b", 0.5, 0.5, 0.5], ["Se", "4e", 0.2472, 0.2472, 0.2472]], "relaxed_in": "rVV10", "starting_structure": "a calculated one from the Materials Project", "before_relaxation": {"space_group": "P-43m", "cell": {"a": 5.665}, "sites": [["Cu", "3c", 0, 0.5, 0.5], ["Nb", "1b", 0.5, 0.5, 0.5], ["Se", "4e", 0.2499, 0.2499, 0.2499]]}}, "notes_on_the_results": {"notes": ["Relaxed Cu₃NbSe₄: space group P-43m, 8 atoms in the primitive cell, 23.19 Å³ per atom, 5.36 g/cm³", "Neighbours: Cu has 4 Se at 2.48 Å and 2 Nb at 2.85 Å [CuSe₄ tetrahedron]. Nb has 4 Se at 2.50 Å and 6 Cu at 2.85 Å [NbSe₄ tetrahedron]. Se has 3 Cu at 2.48 Å and 1 Nb at 2.50 Å.", "Formation energy: −0.454 eV per atom, from fcc Cu (space group Fm-3m), bcc Nb (space group Im-3m) and trigonal Se (space group P3_121).", "Magnetism: no moments survive from a start with parallel spins.", "Band gap (rVV10): 1.27 eV, indirect, from R to X. The least direct gap is 1.68 eV, at X."]}, "run_times": {"this_calculation": ["VASP, rVV10 single point, 2 runs (8 atoms): 29 s (32 k-points, spin-polarised, light settings) and 33 s (108 k-points) on 16 vCPUs (AMD EPYC).", "The learned potential PET-OMat, finite-difference Hessian to precondition DFT's relaxation (8 atoms): 10 s on 4 vCPUs (AMD EPYC).", "VASP, rVV10 relaxation (8 atoms, 32 k-points, 3 steps): 55 s on 16 vCPUs (AMD EPYC).", "VASP, rVV10 single point with band energies (8 atoms, 54 k-points, bands at 72 k-points): 63 s on 16 vCPUs (Intel Xeon).", "Together these used 49 vCPU-minutes."]}}